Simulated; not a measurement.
{"formula": "CaGa2S4", "space_group": "Cccm", "property": "electronic permittivity and Born charges", "method": {"name": "HSE06 perturbation theory, with the ions held, on the structure from r²SCAN", "program": "dft", "known_error": "In our tests of HSE06 on 19 crystals without moments, the electronic permittivity was typically 2% from the measured one, and at worst 35% too low."}, "notes": ["Those differ slightly, which adds to the error of any difference between the runs, and can by itself fail a check.", "The indices and the reflectance, at normal incidence, hold well below the gap and above the vibrations, and the polarisability is by Clausius and Mossotti's relation. A single permittivity is a mean over directions, and the single index and the reflectance follow from the mean electronic permittivity. The principal indices are listed lowest first, and the birefringence is their spread.", "Tensors have x along a and y in the plane of a and b, and a Born tensor is that of the atom at its site's listed position, with a row for each direction of the field. An element's sites are numbered in the structure's order.", "The structure's stability wasn't tested in HSE06.", "The remaining notes are on the crystal's structure and ground state.", "A real form can lie above another if it is made at high pressure or temperature. DFT can also misrank two forms, as r²SCAN puts rutile above anatase, and hcp Co above bcc.", "The gap in r²SCAN is typically 20 to 30% too narrow, by our tests."], "caution": "The crystal's structure or ground state is in some doubt; see the notes after the results.", "structure": {"cell": {"a": 6.01, "b": 10.151, "c": 10.178}, "sites": [["Ca", "4a", 0, 0, 0.25], ["Ga", "8l", 0.0015, 0.2661, 0], ["S", "8k", 0.25, 0.25, 0.1697], ["S", "8l", 0.227, 0.9187, 0]], "relaxed_in": "r²SCAN", "starting_structure": "a calculated one from the Materials Project"}, "values": {"electronic_permittivity": 5.0, "refractive_index": 2.24, "principal_refractive_indices": [2.153, 2.158, 2.39], "birefringence": 0.238, "reflectance_below_the_gap": 0.146, "electronic_polarisability_Å3_per_formula_unit": 21.2, "electronic_permittivity_tensor": [[5.71, 0, 0], [0, 4.66, 0], [0, 0, 4.63]], "born_charges_e": [{"site": "Ca", "mean": 2.61, "tensor": [[2.02, 0, 0], [0, 2.88, 0], [0, 0, 2.93]]}, {"site": "Ga", "mean": 2.61, "tensor": [[3.53, -0.2, 0], [0.01, 2.18, 0], [0, 0, 2.12]]}, {"site": "S1", "mean": -1.95, "tensor": [[-2.27, -0.27, 0], [-0.3, -1.51, 0], [0, 0, -2.06]]}, {"site": "S2", "mean": -1.97, "tensor": [[-2.27, 0.14, 0], [0.21, -2.11, 0], [0, 0, -1.53]]}]}, "ground_state": {"method": "r²SCAN", "program": "dft", "energy_above_hull_meV_per_atom": 18, "magnetic_order": "none"}, "notes_on_the_results": {"notes": ["The field's first k-mesh was too coarse, so HSE06's response is from a finer one.", "The remaining notes are on the crystal's structure and ground state.", "The crystal lies 18 meV per atom above another structure of this formula, one from the Materials Project in space group Fddd."]}, "run_times": {"this_property": ["HSE06 single point (14 atoms, 8 k-points): 21 s on 16 vCPUs (Intel Xeon).", "HSE06 DFPT permittivity and Born charges with their ground state (14 atoms, 8 k-points): 9.4 min on 16 vCPUs (Intel Xeon).", "r²SCAN DFPT permittivity and Born charges with their ground state (14 atoms, 8 k-points): 2.1 min on 4 vCPUs (Intel Xeon).", "r²SCAN DFPT permittivity and Born charges with their ground state (14 atoms, 32 k-points, further k-points of its own for the field's response): 18 s on 16 vCPUs (AMD EPYC).", "HSE06 DFPT permittivity and Born charges with their ground state (14 atoms, 32 k-points, further k-points of its own for the field's response): 86 s on 32 vCPUs (Intel Xeon).", "Together these used 3.6 vCPU-hours."]}}